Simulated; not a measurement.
{"formula": "TbNbO4", "space_group": "C2/c", "property": "effective masses", "method": {"name": "r²SCAN without spin–orbit coupling or phonons, as the bare bands' conductivity masses, averaged over each edge's carriers at 300 K", "program": "Our DFT code and BoltzTraP2 26.3.1", "known_error": "We have no test with 4f electrons in the core, and in our tests against HSE06 with spin–orbit coupling, r²SCAN's mean masses were 8% off for the electrons of 12 semiconductors and 13% off for the holes of nine, which were mostly too light."}, "notes": ["A carrier's mass is the harmonic mean over directions.", "The distance to the next band is the least at one k-point, among the states within 0.1 eV of the edge.", "Real 4f levels, which are left out, can lie within the gap, and then take the place of a band edge.", "Coordinates of k are in the reciprocal axes of the conventional cell.", "The remaining notes are on the crystal's structure and ground state.", "Tb is calculated as trivalent, with its 4f electrons held in the core, so their moment and levels are left out. Its PAW file is pslibrary's, regenerated with an added f projector that was set by agreement with VASP.", "The gap in r²SCAN is usually too narrow, but the 4f levels that are left out, above all Pr's and Tb's, can really lie inside a wide gap, and make the real one narrower still."], "caution": "Some of these results are doubtful; see the notes after them.", "values": {"electron_mass_mₑ": 1.8, "electron_masses_by_direction_mₑ": {"at 4° from c": 1.1, "at 4° from the normal to the bc plane": 1.9, "along b": 4.0}, "electron_density_of_states_mass_mₑ": 3.7, "effective_density_of_conduction_states_at_300_K_per_cm3": 1.8e+20, "conduction_bottom_at": "near k = (0.11, 0.01, 0.38)", "distance_to_the_next_conduction_band_eV": 0.0, "hole_mass_mₑ": 2.2, "hole_masses_by_direction_mₑ": {"at 19° from the normal to the ab plane": 1.3, "at 19° from a": 2.1, "along b": 7.1}, "hole_density_of_states_mass_mₑ": 2.7, "effective_density_of_valence_states_at_300_K_per_cm3": 1.1e+20, "valence_top_at": "Γ", "distance_to_the_next_valence_band_eV": 0.1}, "structure": {"cell": {"a": 7.106, "b": 11.018, "c": 5.104, "beta": 131.81}, "sites": [["Tb", "4e", 0, 0.1284, 0.25], ["Nb", "4e", 0, 0.6081, 0.25], ["O", "8f", 0.1593, 0.2898, 0.6612], ["O", "8f", 0.2466, 0.4675, 0.1997]], "relaxed_in": "r²SCAN", "starting_structure": "a calculated one from the Materials Project"}, "ground_state": {"method": "r²SCAN", "program": "our DFT code", "energy_above_hull_meV_per_atom": 0, "magnetic_order_without_4f_moments": "none"}, "notes_on_the_results": {"notes": ["HSE06 puts the conduction bottom at zone-boundary point k = (0, 1, 0), so the electrons' masses may differ from these."]}, "run_times": {"this_property": ["Our DFT code, r²SCAN single point with band energies, 2 runs (12 atoms, 60 k-points): 5 s (bands at 1 k-point) and 9 s (bands at 110 k-points) on 4 vCPUs (AMD EPYC).", "Our DFT code, r²SCAN single point with band energies, 4 runs (12 atoms, 60 k-points): from 8 s (bands at 255 k-points) to 11 s (bands at 320 k-points) on 16 vCPUs (AMD EPYC), summing to 40 s.", "BoltzTraP2, band interpolation and Boltzmann transport (12 atoms, 6 bands, 618 irreducible k-points): 12 s on 4 vCPUs (Intel Xeon).", "Together these used 12 vCPU-minutes."]}}